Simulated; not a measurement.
{"title": "Diffusion of K through OsAl, by Al vacancies", "series": ["Guests in OsAl, on the Al site", "K in intermetallic compounds, on a host atom's site"], "method": "Plane-wave PAW DFT in our DFT code, in a neutral periodic cell of the ideal crystal, of fixed size, at 0 K, with no zero-point energy or spin–orbit coupling. The learned potentials PET-MAD-S 1.6 and PET-OMat-S 1.0 proposed starting structures, and give none of the values. r²SCAN relaxed them with quicker settings: a 2×2×2 k-mesh, a smearing of 0.2 eV, coarser grids, larger cores for a host's late metals, and plane waves that fade out around 390 eV. r²SCAN's energies are single points at those structures, on a 5×5×5 mesh (interpolated from a coarser one) with that cutoff at 570 eV and a search for lower electronic and magnetic states, and are extrapolated from a smearing of 0.1 eV to none. PBEsol, RPBE and optB86b-vdW gave single points on the coarse mesh, with spin only where r²SCAN has moments and with those structures stretched to each one's own lattice, and take r²SCAN's correction for the mesh.", "search": "As the barrier was high, each potential led a search of its own. In the one that is kept, the potential found 19 forms and tried 75 paths between them. Over both, r²SCAN made 49 relaxations, screened the saddles that could matter by single points, and made 23 climbing-image elastic bands, from bent starts. No saddle's vibrations were calculated. The search allows one vacancy, within 5.4 Å of the guest, and at most one host atom on a wrong site, so it leaves out clusters of vacancies. This is diffusion through the perfect lattice, while in a real film grain boundaries are often much faster.", "definitions": "The migration barrier is the highest saddle of the lowest path found on which the guest can travel without end, over the defect's lowest form. The pair has to travel as a whole, so the vacancy must also get round the guest, or leave it and come back. A binding energy is positive where the two attract. The activation energies are the highest saddle over the lone guest on its site, with and without the cost of making the vacancy, and hold at low temperature while few guests are paired. But where a vacancy costs less than the binding energy, most guests on these sites are paired in equilibrium, so the one with equilibrium vacancies counts from the pair, and equals the migration barrier. Clusters aren't allowed for. A guest that prefers another sort of site has to pay that difference too. A removed host atom goes to a reservoir at either of two limits. Each is where the host meets that pure element (hexagonal close-packed Os; face-centred cubic Al) or, if that comes first, where the other element's vacancies cost nothing. Each method has its own limits, which are named as in r²SCAN. These are outer bounds, which ignore antisites, the host's other compounds and any that the guest would form. A relaxation volume is by how much the defect would swell a free crystal, and directions are on the conventional cell's three axes.", "known_errors": "Against measurements, the main method's activation energies with equilibrium vacancies, taken at a pure element's chemical potential or midway between the two and not at these records' narrower limits, were 51% off on average (2.25 eV, and at worst 101% too high, for Mo in MoSi₂) for 10 cases in TiC, ZrC, NbC, NiAl, MoSi₂, TiSi₂, CoSi₂ and TiN, and 9 were too high. That misses our mark for the values. The other functionals erred alike. The cell's size and the search's limits explain a part. The rest, which wasn't tested, is probably that real samples are off stoichiometry, and diffuse by clusters of defects or along boundaries. So diffusion in a real film may be many decades faster. The barrier wasn't checked apart from the other terms. In tests, a final mesh 1.6 times as dense moved 9 barriers by 0.01 eV on average (0.4% of their size, and 0.03 eV at most), and 21 vacancies' formation energies by 0.03 eV on average (1.4% of their size, and 0.13 eV at most). Cells of twice the size moved 14 barriers by 0.09 eV on average (3.0% of their size, and 0.39 eV at most), and 12 vacancies' formation energies by 0.07 eV on average (2.3% of their size, and 0.29 eV at most). VASP in our DFT code's place moved 7 barriers by 0.01 eV on average (0.3% of their size, and 0.02 eV at most), and 4 vacancies' formation energies by 0.01 eV on average (0.3% of their size, and 0.02 eV at most). The search can miss a lower path or form. Of 53 routes that a test searched again, twice as hard and with other potentials, 4 ended with a saddle or a resting form over 0.1 eV lower, and 2 with one that much higher, by up to 23% of the barrier. Binding energies are less sure in proportion. The denser mesh moved 7 of them by 0.03 eV on average (9% of their size, and 0.06 eV at most), and the larger cells moved 10 by 0.04 eV (10%, and 0.14 eV at most).", "host": {"name": "OsAl", "structure": "CsCl type", "space_group": "Pm-3m (221)", "r²SCAN lattice constants, Å": [2.998, 2.998, 2.998], "r²SCAN bulk modulus, GPa": 253, "supercell": "108 sites, at least 12.72 Å from their images", "formation energy, eV per atom": {"r²SCAN": -0.44, "PBEsol": -0.35, "RPBE": -0.36, "optB86b-vdW": -0.37}, "r²SCAN mean Bader charges, e": {"Os": -2.29, "Al": 2.29}, "r²SCAN chemical potentials, in eV from the pure elements'": {"Os-rich": {"Os": 0.0, "Al": -0.89}, "Al-rich": {"Os": -0.89, "Al": 0.0}}}, "values": {"migration barrier, eV": {"PBEsol": 4.09, "RPBE": 3.82, "optB86b-vdW": 3.95}, "vacancy's formation energy, eV": {"against pure Al": {"r²SCAN": 3.09, "PBEsol": 3.01, "RPBE": 2.78, "optB86b-vdW": 2.98}, "Os-rich": {"PBEsol": 2.31, "RPBE": 2.06, "optB86b-vdW": 2.25}, "Al-rich": {"r²SCAN": 3.09, "PBEsol": 3.01, "RPBE": 2.78, "optB86b-vdW": 2.98}}, "activation energy with equilibrium vacancies, eV": {"Os-rich": {"PBEsol": 4.58, "RPBE": 3.92, "optB86b-vdW": 4.38}, "Al-rich": {"PBEsol": 5.28, "RPBE": 4.65, "optB86b-vdW": 5.12}}, "the lone vacancy": "It rebuilds itself, which gains 1.41 eV in r²SCAN with the quicker settings. Empty or shared site: Os. An atom of Os stands on a site of Al.", "the path's highest hop that moves the guest": {"in which": "an atom of Al moves 3.41 Å and the guest moves 1.26 Å", "its top over the lowest pair, eV": {"PBEsol": 4.09, "RPBE": 3.82, "optB86b-vdW": 3.95}}, "directions": "That barrier is for travel in all three dimensions."}, "rates": {"about": "Each is log₁₀ of a rate in s⁻¹, as ν exp(−E/kT) with that functional's energy. ν is 7.6 THz, the frequency in a sine-shaped well of the limiting hop's r²SCAN height, length and mass. That leaves out the entropy and the number of equivalent hops, which can add two or more decades, and an error of 0.1 eV is 0.75 decades at 400 °C.", "one pair's passages over the highest saddle": {"100 °C": {"r²SCAN": -45.9, "PBEsol": -42.4, "RPBE": -38.8, "optB86b-vdW": -40.4}, "400 °C": {"r²SCAN": -19.7, "PBEsol": -17.7, "RPBE": -15.7, "optB86b-vdW": -16.7}, "800 °C": {"r²SCAN": -7.6, "PBEsol": -6.3, "RPBE": -5.1, "optB86b-vdW": -5.7}}}, "the lowest form, in r²SCAN": {"form": "The guest lies off the sites, 1.04 Å from the nearest. Empty or shared sites: Os (1.0 Å from the guest), Al (1.6 Å from the guest). An atom of Os (3.3 Å from the guest) stands on a site of Al.", "guest's nearest atoms' distances, Å": {"Al": [2.7, 2.7, 2.72, 3.17, 3.18, 3.18], "Os": [2.71, 2.71, 2.71, 3.32, 3.35, 3.35, 3.36]}, "guest's Bader charge, e": 0.51, "guest's Bader volume, Å³": 13.4, "guest's moment, μB": 0.0, "relaxation volume, Å³": 8.2}, "the highest saddle, in r²SCAN": {"on a hop in which": "an atom of Al moves 3.41 Å and the guest moves 1.26 Å", "guest's nearest atoms' distances, Å": {"Al": [2.41, 2.75, 2.76, 2.84, 2.89, 2.89], "Os": [2.76, 2.87, 3.06, 3.06]}, "guest's Bader charge, e": 0.46, "guest's Bader volume, Å³": 13.0, "guest's moment, μB": 0.0, "relaxation volume, Å³": 16.7, "atoms around the guest (x y z from it, Å)": "Al 1.70 -0.15 -1.70; Al -1.86 1.46 -1.40; Al 1.42 1.45 1.87; Os -1.54 -1.67 1.56; Al -1.73 1.43 1.73; Os -0.10 2.87 0.11; Al -1.81 -1.80 -1.35; Al 1.36 -1.78 1.82; Os 3.03 -0.19 0.35; Os -0.35 -0.18 -3.04; Os -3.14 -0.20 0.19; Os -0.19 -0.20 3.15; Os -0.14 -3.20 0.14"}, "path": {"about": "Energies here are r²SCAN's with the quicker settings, over form A, which is the lowest with the final ones. These hops can be repeated without end, and each round advances the guest by 2.12 Å along [1 0 -1] on average.", "forms": {"A": {"energy, eV": 0.0, "form": "The guest lies off the sites, 1.04 Å from the nearest. Empty or shared sites: Os (1.0 Å from the guest), Al (1.6 Å from the guest). An atom of Os (3.3 Å from the guest) stands on a site of Al."}, "B": {"energy, eV": 0.21, "form": "The guest lies off the sites, 1.26 Å from the nearest. Empty or shared sites: Al (1.3 Å from the guest), Os (1.3 Å from the guest). An atom of Os (3.1 Å from the guest) stands on a site of Al."}, "C": {"energy, eV": 3.07, "form": "The guest is on a site of Al, 0.12 Å from its centre. Empty site: Al (4.1 Å from the guest)."}, "D": {"energy, eV": 2.59, "form": "The guest is on a site of Os, 0.46 Å from its centre. Empty or shared sites: Al (2.9 Å from the guest), Al (2.9 Å from the guest), Os (3.5 Å from the guest). An atom of Os (2.8 Å from the guest) lies off the sites, 2.52 Å from an atom of Os. An atom of Os (2.8 Å from the guest) lies off the sites, 2.51 Å from an atom of Os."}}, "hops": [{"from": "A", "to": "B", "in which": "an atom of Al moves 3.41 Å and the guest moves 1.26 Å", "top, eV": 4.48}, {"from": "B", "to": "C", "in which": "an atom of Os moves 1.99 Å and the guest moves 1.26 Å", "top, eV": 3.14}, {"from": "C", "to": "B", "in which": "an atom of Os moves 1.99 Å and the guest moves 1.26 Å", "top, eV": 3.14}, {"from": "B", "to": "D", "in which": "an atom of Os moves 1.75 Å and the guest moves 1.54 Å", "top, eV": 2.84}, {"from": "D", "to": "B", "in which": "an atom of Os moves 1.75 Å and the guest moves 1.54 Å", "top, eV": 2.84}, {"from": "B", "to": "A", "in which": "an atom of Al moves 3.41 Å and the guest moves 1.26 Å", "top, eV": 4.48}]}, "run_times": ["r²SCAN relaxation of the perfect supercell, in our DFT code (108 atoms): 31 s on 16 vCPUs (AMD EPYC).", "r²SCAN single points at the full cutoff, on the fine mesh with a search for lower electronic states, and on the coarse mesh, in our DFT code, 6 runs (107 to 108 atoms): 37 to 58 s each on one H100.", "single points in PBEsol, RPBE, optB86b-vdW, in our DFT code, 4 runs (107 to 108 atoms): 10 to 18 s each on one H100.", "relaxations of a reference crystal or molecule in each functional, in our DFT code, 8 runs (1 to 2 atoms): 6 to 20 s each on 8 vCPUs (AMD EPYC, Intel Xeon 6975P-C).", "a search for forms and paths with the learned potential PET-MAD-S 1.6, which only proposes structures (107 atoms): 1,098 s on 8 vCPUs (AMD EPYC).", "a stretch of the search for the lowest path, which is many r²SCAN relaxations and elastic bands, in our DFT code, 2 runs (107 atoms): 201 to 437 s each on one H100.", "a search for forms and paths with the learned potential PET-OMat-S 1.0, which only proposes structures (107 atoms): 1,384 s on 8 vCPUs (AMD EPYC).", "a search for single sites' forms with the learned potential PET-MAD-S 1.6, which only proposes structures, 2 runs (107 to 108 atoms): 67 to 162 s each on 4 vCPUs (AMD EPYC, Intel Xeon).", "r²SCAN relaxations of one site, in our DFT code, 2 runs (107 to 108 atoms): 49 to 82 s each on 8 vCPUs (AMD EPYC, AMD EPYC 9755)."]}